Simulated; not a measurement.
{"formula": "CoGa3", "space_group": "Pnma", "property": "magnetic ground state among collinear orders", "method": {"name": "r²SCAN", "program": "dft", "known_error": "On metals of V to Ni other than oxides and halides in our tests, it told rightly whether a magnet has a net moment or is an antiferromagnet in 82 of 96, made strong magnets' net moments 14% too large on average, and gave moments to 13 of 22 that have no magnetic order. Its competing phases and elements may have used any of our builds. Put on one zero, their energies agreed within 0.13 meV per atom in nine of ten, but about one magnetic run in fifty ended in another state."}, "notes": ["r²SCAN puts the magnetic metals Cr, Fe and Co too low in energy beside many of their compounds, so one that has been made can seem unstable, most of all where that element is among its competing phases."], "caution": "Some of these results are doubtful; see the notes after them.", "values": {"magnetic_order": "none", "kind_of_order_is_decided_in_this_method": true, "net_moment_μB_per_formula_unit": 0.0}, "structure": {"cell": {"a": 6.504, "b": 7.493, "c": 4.704}, "sites": [["Co", "4c", 0.1386, 0.25, 0.0735], ["Ga", "4c", 0.5064, 0.25, 0.9173], ["Ga", "8d", 0.167, 0.5481, 0.8666]], "relaxed_in": "r²SCAN", "starting_structure": "a guess, made by putting other elements into a known structure and scaling its cell"}, "ground_state": {"method": "r²SCAN", "program": "dft", "energy_above_hull_meV_per_atom": 53}, "notes_on_the_results": {"notes": ["The crystal lies 53 meV per atom above another structure of this formula, a measured one (COD 1536084) in space group P4_2/mnm.", "No lower state came from starting with parallel or opposed spins."]}}